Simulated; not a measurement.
{"formula": "GaAlP2S8", "space_group": "P222", "property": "dielectric response", "method": {"name": "r²SCAN perturbation theory for the field, and r²SCAN+rVV10 finite displacements for the vibrations, at 0 K", "program": "dft", "known_error": "In our tests against measurements, in r²SCAN, electronic permittivities of main-group and closed-shell compounds were typically 4% too high (65 crystals), and static ones under 20 were 4% off (85, mostly measured at room temperature)."}, "notes": ["The indices and the reflectance, at normal incidence, hold well below the gap and above the vibrations, and the polarisability is by Clausius and Mossotti's relation. A single permittivity is a mean over directions, and the single index and the reflectance follow from the mean electronic permittivity. The principal indices are listed lowest first, and the birefringence is their spread.", "Tensors have x along a and y in the plane of a and b, and a Born tensor is that of the atom at its site's listed position, with a row for each direction of the field. An element's sites are numbered in the structure's order.", "The listed frequencies are harmonic, at Γ and transverse, with each degenerate set given once. Stability away from Γ wasn't calculated.", "The static permittivity is for a cell that keeps its shape, so it leaves out any part from a piezoelectric strain.", "The remaining notes are on the crystal's structure and ground state.", "The gap in r²SCAN+rVV10 is typically 20 to 30% too narrow, by our tests."], "caution": "Some of these results are doubtful; see the notes after them.", "structure": {"cell": {"a": 5.649, "b": 5.728, "c": 9.343}, "sites": [["Ga", "1a", 0, 0, 0], ["Al", "1f", 0.5, 0, 0.5], ["P", "1c", 0, 0.5, 0], ["P", "1d", 0, 0, 0.5], ["S", "4u", 0.2128, 0.2781, 0.1168], ["S", "4u", 0.2252, 0.2051, 0.6199]], "relaxed_in": "r²SCAN+rVV10", "starting_structure": "a calculated one, made by putting other elements into a structure from the Materials Project or the Crystallography Open Database and relaxing it with the learned potential PET-OMat"}, "values": {"static_permittivity": 5.19, "electronic_permittivity": 3.97, "ionic_permittivity": 1.22, "refractive_index": 1.99, "principal_refractive_indices": [1.916, 1.985, 2.074], "birefringence": 0.158, "reflectance_below_the_gap": 0.11, "electronic_polarisability_Å3_per_formula_unit": 35.9, "static_permittivity_tensor": [[5.32, 0, 0], [0, 6.07, 0], [0, 0, 4.17]], "electronic_permittivity_tensor": [[3.94, 0, 0], [0, 4.3, 0], [0, 0, 3.67]], "born_charges_e": [{"site": "Ga", "mean": 2.18, "tensor": [[1.07, 0, 0], [0, 3.97, 0], [0, 0, 1.5]]}, {"site": "Al", "mean": 2.14, "tensor": [[4.09, 0, 0], [0, 1.05, 0], [0, 0, 1.29]]}, {"site": "P1", "mean": 2.53, "tensor": [[1.42, 0, 0], [0, 4.7, 0], [0, 0, 1.48]]}, {"site": "P2", "mean": 2.37, "tensor": [[3.63, 0, 0], [0, 1.55, 0], [0, 0, 1.92]]}, {"site": "S1", "mean": -1.18, "tensor": [[-0.67, 0.12, -0.37], [0.19, -2.14, 0.19], [-0.43, 0.05, -0.73]]}, {"site": "S2", "mean": -1.12, "tensor": [[-1.88, -0.24, -0.21], [-0.2, -0.68, -0.28], [-0.18, -0.36, -0.81]]}], "infrared_active_frequencies_cm-1": [34, 47, 54, 78, 85, 107, 112, 140, 146, 197, 206, 210, 216, 287, 318, 331, 341, 378, 394, 403, 451, 539, 557, 558, 570, 577, 595], "permittivity_that_each_adds": [0.01, 0.01, 0.02, 0.0, 0.0, 0.03, 0.02, 0.03, 0.02, 0.0, 0.0, 0.0, 0.0, 0.18, 0.01, 0.0, 0.02, 0.25, 0.0, 0.0, 0.38, 0.05, 0.03, 0.13, 0.03, 0.0, 0.0], "other_optical_frequencies_cm-1": [140, 152, 341, 354, 423, 426], "highest_polar_longitudinal_frequency_cm-1": 597}, "ground_state": {"method": "r²SCAN+rVV10", "program": "dft", "energy_above_hull_meV_per_atom": 38, "magnetic_order": "none"}, "notes_on_the_results": {"notes": ["Of the 1.22 that the ions add to the mean permittivity, 0.38 comes from the vibration at 451 cm⁻¹ (kinetic energy 40% Al, 32% S and 27% P), 0.25 from that at 378 cm⁻¹ (71% S, 19% P and 10% Ga) and 0.18 from that at 287 cm⁻¹ (53% Ga and 42% S). The polar vibrations' mean frequency, weighted by what each adds and taken over inverse squares, is 299 cm⁻¹. That leaves out those under 107 cm⁻¹, which together add only 0.04.", "The lowest optical vibration's kinetic energy is 75% S and 12% Ga, and the highest one's 45% P, 28% Al and 27% S.", "The stiffness against its softest strain is too small, or too uncertain, to tell whether the structure is mechanically stable.", "The remaining notes are on the crystal's structure and ground state.", "The crystal's relaxation moved far from the starting structure."]}, "run_times": {"this_property": ["r²SCAN+rVV10 finite-difference Γ-point phonons with their ground state (12 atoms, 75 k-points): 77 s on 16 vCPUs (AMD EPYC).", "r²SCAN DFPT permittivity and Born charges with their ground state (12 atoms, 75 k-points, further k-points of its own for the field's response): 16 s on 16 vCPUs (AMD EPYC).", "Together these used 25 vCPU-minutes."]}}